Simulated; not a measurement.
{"formula": "AgF", "space_group": "P6_3/mmc", "property": "band gap under pressure", "method": {"name": "r²SCAN, from cells of slightly less and more volume with the shape and atoms relaxed, at 0 K", "program": "dft", "known_error": "In our tests of r²SCAN on nine mostly stiff crystals without moments, the gap's dE/d ln V was on average 1.0 eV from the measured one and its dE/dP 7 meV per GPa, though a soft crystal's error per GPa can be many times that."}, "notes": ["The remaining notes are on the crystal's structure and ground state.", "r²SCAN puts Cu's and Ag's filled d levels too high, so such a compound's gap is typically 1 to 2 eV too narrow, and can close."], "caution": "Some of these results are doubtful; see the notes after them.", "structure": {"cell": {"a": 3.155, "c": 6.577}, "sites": [["Ag", "2c", "1/3", "2/3", 0.25], ["F", "2a", 0, 0, 0]], "relaxed_in": "r²SCAN", "starting_structure": "a calculated one from the Materials Cloud three-dimensional crystals database, as copied in the data set Massive Atomic Diversity"}, "values": {"gap_slope_with_pressure_meV_per_GPa": 1.1, "gap_slope_with_log_volume_eV": -0.06, "least_direct_gap_slope_with_log_volume_eV": -1.29, "hydrostatic_bulk_modulus_GPa": 61.1}, "measured": ["Measured on AgF (6-coordinated, Fm-3m): bulk modulus 61 GPa."], "ground_state": {"method": "r²SCAN", "program": "dft", "energy_above_hull_meV_per_atom": 0, "band_gap_eV": 0.24, "magnetic_order": "none"}, "notes_on_the_results": {"notes": ["With 1% less and more volume (steps of 0.01 in ln V), and the shape and atoms relaxed, the pressure changes by +0.63 and −0.60 GPa, which is a bulk modulus of 61.1 GPa. Each 1% of volume changes a by 0.65% and c by −0.29%.", "The r²SCAN gap changes by +1 meV when squeezed and by 0 meV when stretched, so dE/d ln V is −0.06 eV and dE/dP is 1.1 meV per GPa.", "The least direct gap changes by +13 meV when squeezed and by −12 meV when stretched, so its dE/d ln V is −1.29 eV and its dE/dP is 21.2 meV per GPa.", "A slope of under 1 eV in the volume is within the method's error, so even its sign is unsure."]}, "run_times": {"this_property": ["r²SCAN relaxation in a fixed cell, 7 runs (4 atoms, 864 k-points, 1 step): 9 to 10 s each on 4 vCPUs (AMD EPYC), summing to 66 s.", "r²SCAN single point with band energies, 2 runs (4 atoms, 500 k-points): 9 s (bands at 186 k-points) and 9 s (bands at 185 k-points) on 4 vCPUs (AMD EPYC).", "Together these used 5.6 vCPU-minutes."]}}